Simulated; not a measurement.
{"formula": "Sr2PdGaN", "space_group": "P2_1/m", "property": "orbital make-up of the electronic states", "method": {"name": "r²SCAN, with Löwdin's projections of the states", "program": "our DFT code", "known_error": "In our tests on 61 crystals, our DFT code and VASP agreed within 0.05 eV on a centre and 1 point on a share nine times in ten, but another choice of orbitals often changes a share by 10 to 60% of itself, and typically moves a centre by 0.1 eV, or by 0.3 for an early metal's d and 0.7 for a metal's p."}, "notes": ["Our DFT code projects the states on free atoms' orbitals, made orthogonal by Löwdin's method, and our own script averages over energy, so counts and shares are approximate.", "A shell's centre is the mean energy of the middle 80% of its filled states, over all its element's atoms, and its marks are the means around their 10% and 90% points. Its count includes its share of the bonds, so a formally empty shell has one too.", "What a shell has below the lowest energy that is counted, as in the 2s bands of N, O and F, is left out, so its count can be short.", "Energies are from the Fermi level, and states are counted down to −12 eV, or −17 for Ga 4s. A shell may have gaps between its marks, so its centre is a mean and needn't be a level. Weight in a distant band can pull a mark far out, and the centre too.", "Densities of states are of both spins, and are converged to about 5%, except beside narrow peaks and in dips. Those at the Fermi level are averaged over about 0.1 eV, so beside a steep edge they take in its tail.", "The rest of the states lies in shells that aren't named, such as most elements' outer s, or in no orbital, as between the atoms. Most metals' empty p shells aren't projected on, so their neighbours' counts and shares take in part of that weight.", "The empty d shell of Sr is projected on for the shares, and not for the counts.", "The d shell of Sr is wide enough to take in part of the neighbours' states, so its weight at the Fermi level can be too high."], "values": {"filled_shells": {"Pd 4d": {"electrons_per_atom": 9.5, "centre_eV": -3.06, "lower_mark_eV": -3.8, "upper_mark_eV": -2.5}, "Ga 4s": {"electrons_per_atom": 1.3, "centre_eV": -6.34, "lower_mark_eV": -10.3, "upper_mark_eV": -2.2}, "Ga 4p": {"electrons_per_atom": 2.0, "centre_eV": -2.74, "lower_mark_eV": -4.4, "upper_mark_eV": -0.4}, "N 2p": {"electrons_per_atom": 4.6, "centre_eV": -2.71, "lower_mark_eV": -4.5, "upper_mark_eV": -1.6}}, "states_at_the_fermi_level_per_eV_per_atom": 0.3, "mean_states_per_eV_per_atom_in_ranges_from_the_fermi_level": {"−1.5 to 0 eV": 0.24, "−0.3 to 0 eV": 0.32, "0 to 0.3 eV": 0.35, "0 to 1.5 eV": 0.46}, "shares_at_the_fermi_level_percent": {"Sr 4d": 35, "Ga 4p": 24, "N 2p": 11, "Pd 4d": 6, "Ga 4s": 4, "the rest": 20}, "states_at_the_fermi_level_per_eV_per_atom_of_its_element": {"Sr 4d": 0.26, "Pd 4d": 0.092, "Ga 4s": 0.064, "Ga 4p": 0.36, "N 2p": 0.16}}, "structure": {"cell": {"a": 6.89, "b": 4.016, "c": 8.807, "beta": 109.5}, "sites": [["Sr", "2e", 0.1805, 0.25, 0.3734], ["Sr", "2e", 0.2053, 0.25, 0.9665], ["Pd", "2e", 0.6817, 0.25, 0.308], ["Ga", "2e", 0.527, 0.25, 0.7433], ["N", "2e", 0.817, 0.25, 0.8331]], "relaxed_in": "r²SCAN", "starting_structure": "a calculated one from the Alexandria database"}, "ground_state": {"method": "r²SCAN", "program": "our DFT code", "energy_above_hull_meV_per_atom": 48, "magnetic_order": "none"}, "notes_on_the_results": {"notes": ["Within 1.5 eV of the Fermi level the density of states, per eV and atom and averaged over about 0.1 eV, is highest (0.65) at +0.95 eV. Within 1.5 eV of the Fermi level it is lowest (0.11) at −1.30 eV."]}, "run_times": {"this_property": ["Our DFT code, r²SCAN single point with density of states, 2 runs (10 atoms, 270 k-points, 1,280-point k-mesh for the density of states): 34 to 43 s each on 16 vCPUs (AMD EPYC).", "Of these, the runs added for the analysis of the shells (methods run: r²SCAN) used 11 vCPU-minutes.", "Of these, the runs added for the analysis of the Fermi level (methods run: r²SCAN) used 9.1 vCPU-minutes.", "A calculation may also rest on runs that weren't added for it."]}}